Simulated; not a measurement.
{"formula": "C12H8CoN4O2", "space_group": "P2_1/c", "property": "electric field gradients and quadrupole couplings", "method": {"name": "r²SCAN+rVV10", "program": "dft", "known_error": "In our tests on 74 crystals, none a known magnet or with a U, 83 quadrupole couplings lay typically 10% from the measured ones, but small ones can be far off, and in four salts with nearly degenerate d orbitals Fe's Mössbauer splittings were mostly 1.6 to 3 times too large."}, "notes": ["The gradients are for atoms at rest. Vzz is the tensor's principal value of largest size. A coupling is the size of eQVzz/h, for the isotope's tabulated quadrupole moment Q (Stone, IAEA, INDC(NDS)-0833, 2021). A site's number counts its element's sites in the structure's order.", "The gradients are those of the magnetic state, whose order, uneven filling of the orbitals or slight distortion can give a site a gradient or an asymmetry that the structure's symmetry forbids. Where it makes a site's atoms differ, the largest is given. An NQR line leaves out the hyperfine field of that order, which would split it.", "Our tests had no ²H, and no ¹⁴N in a molecule. Where water or a CH₃, NH₃ or NH₄ group turns, a measured coupling is an average, and can be far smaller.", "The remaining notes are on the crystal's structure and ground state.", "Without a U, the gap in r²SCAN+rVV10 of a compound with moments on an open d shell can be several times too narrow.", "r²SCAN+rVV10 can choose the wrong magnetic order, or give one to a crystal that really has none."], "caution": "Some of these results are doubtful; see the notes after them.", "values": {"sites": {"Co": {"Vzz_1e21_V_per_m2": 11.3, "asymmetry": 0.79, "Vzz_axis": "at 52° to its shortest bond (to O)", "isotope": "59Co", "quadrupole_coupling_size_MHz": 115, "highest_NQR_line_MHz": 22.9}, "C1": {"Vzz_1e21_V_per_m2": 3.13, "asymmetry": 0.8}, "C2": {"Vzz_1e21_V_per_m2": 2.82, "asymmetry": 0.12}, "C3": {"Vzz_1e21_V_per_m2": 2.82, "asymmetry": 0.73}, "C4": {"Vzz_1e21_V_per_m2": 3.4, "asymmetry": 0.25}, "C5": {"Vzz_1e21_V_per_m2": 2.63, "asymmetry": 0.18}, "C6": {"Vzz_1e21_V_per_m2": 2.31, "asymmetry": 0.7}, "O": {"Vzz_1e21_V_per_m2": 11.1, "asymmetry": 0.97, "isotope": "17O", "quadrupole_coupling_size_MHz": 6.88, "highest_NQR_line_MHz": 1.83}, "N1": {"Vzz_1e21_V_per_m2": -7.56, "asymmetry": 0.23, "isotope": "14N", "quadrupole_coupling_size_MHz": 3.74, "highest_NQR_line_MHz": 3.02}, "N2": {"Vzz_1e21_V_per_m2": 7.37, "asymmetry": 0.43, "isotope": "14N", "quadrupole_coupling_size_MHz": 3.64, "highest_NQR_line_MHz": 3.12}, "H1": {"Vzz_1e21_V_per_m2": 2.75, "asymmetry": 0.06, "isotope": "2H", "quadrupole_coupling_size_MHz": 0.19, "highest_NQR_line_MHz": 0.146}, "H2": {"Vzz_1e21_V_per_m2": 2.87, "asymmetry": 0.06, "isotope": "2H", "quadrupole_coupling_size_MHz": 0.198, "highest_NQR_line_MHz": 0.152}, "H3": {"Vzz_1e21_V_per_m2": 2.81, "asymmetry": 0.06, "isotope": "2H", "quadrupole_coupling_size_MHz": 0.194, "highest_NQR_line_MHz": 0.148}, "H4": {"Vzz_1e21_V_per_m2": 2.9, "asymmetry": 0.06, "isotope": "2H", "quadrupole_coupling_size_MHz": 0.201, "highest_NQR_line_MHz": 0.154}}}, "structure": {"cell": {"a": 4.901, "b": 10.47, "c": 10.762, "beta": 91.13}, "sites": [["Co", "2a", 0, 0, 0], ["C", "4e", 0.0942, 0.2407, 0.1554], ["C", "4e", 0.2255, 0.1748, 0.7353], ["C", "4e", 0.2568, 0.0684, 0.2652], ["C", "4e", 0.386, 0.2222, 0.8329], ["C", "4e", 0.4027, 0.1459, 0.347], ["C", "4e", 0.4551, 0.6347, 0.5855], ["O", "4e", 0.1998, 0.6561, 0.5714], ["N", "4e", 0.1078, 0.1135, 0.1691], ["N", "4e", 0.4132, 0.038, 0.9636], ["H", "4e", 0.0248, 0.7263, 0.9243], ["H", "4e", 0.2064, 0.0727, 0.7219], ["H", "4e", 0.261, 0.5346, 0.7755], ["H", "4e", 0.4725, 0.6045, 0.0791]], "relaxed_in": "r²SCAN+rVV10", "starting_structure": "a measured one from the Crystallography Open Database"}, "ground_state": {"method": "r²SCAN+rVV10", "program": "dft", "energy_above_hull_meV_per_atom": 242, "magnetic_order": "antiferromagnetic"}, "notes_on_the_results": {"notes": ["By Löwdin's projections, Co's d orbitals hold 7.29 electrons, and dxy + dx²−y² − (dxz + dyz)/2 − dz² is +0.47, with z along the axis of Vzz. These counts move charge from anions to cations, so they compare only between sites with like neighbours, and to about 0.03 electron. A positive imbalance makes Vzz more positive, but uneven p orbitals, which aren't counted, often outweigh it.", "Where the asymmetry is near 1, Vzz's sign and axis say little.", "The remaining notes are on the crystal's structure and ground state.", "Its volume ends 5% smaller than in the measured structure from which it began."]}, "run_times": {"this_property": ["r²SCAN+rVV10 single point with electric field gradients (108 atoms, 36 k-points, spin-polarised): 1.7 min on 16 vCPUs (AMD EPYC).", "r²SCAN+rVV10 single point (108 atoms, 36 k-points, spin-polarised): 2.6 min on 16 vCPUs (AMD EPYC).", "Together these used 68 vCPU-minutes."]}}